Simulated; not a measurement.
{"formula": "GaSb", "space_group": "F-43m", "property": "a dopant's or impurity's charge states, levels and formation energy", "of": {"defect": "interstitial Pt"}, "series": ["Guests between the atoms in GaSb (F-43m)", "Pt between the atoms in different crystals"], "results": {"r²SCAN+rVV10": {"method": {"name": "r²SCAN+rVV10 supercell at one k-point, searched from several starting structures in PBEsol, corrected for its size, and set against HSE06's band edges, with the energies of the states that are stable or nearly so from a larger supercell of 128 atoms at four k-points", "program": "VASP 6.6.1 for the supercells and the alignment of the band edges, and our DFT code for the host's permittivities, gap in HSE06 and competing phases, with our own scripts for the search, the relaxations and the size correction", "known_error": "As it's run here, against 10 measured levels of interstitials (all in Si or Ge), this method was 0.08 eV off on average, or 7% of the gap (18% at worst), where guessing mid-gap is 27% off. Any that it didn't find in the gap (2) count as at its edge. That passed our mark. As it's run here, against 33 measured levels of 4d and 5d metals on a site (21 in Si or Ge), this method was 0.18 eV off on average, or 14% of the gap (35% at worst), and mostly too high, where guessing mid-gap is 26% off. Any that it didn't find in the gap (5) count as at its edge. That passed our mark. The tests of the method as it's run here weren't blind: the calculation, and our rules for which values count, were refined after results on those cases had been seen, though nothing was fitted to them. Formation energies were checked only for 8 interstitial 3d metals in Si, and were 0.43 eV (16%) from measured ones on average, and mostly too low.", "formation_energies": "They are VASP's, all raised by 0.02 eV, which is our DFT code's difference from it on single points at a charge of 0, each with its own elements. That is because VASP's PAW files here are lighter."}, "values": {"host_band_gap_in_HSE06_eV": 0.88, "stable_charges": [0], "further_charges_may_be_stable": true, "transition_levels": [], "formation_energy_with_fermi_level_at_valence_band_top_eV": {"+2": 2.66, "+1": 2.5, "0": 2.43}, "formation_energy_with_fermi_level_in_mid_gap_eV": 2.43, "growth_for_these_energies": {"favours_the_defect": "most", "chemical_potentials_from_elements_at_0_K_eV": {"Pt": -1.32}, "in_equilibrium_with": ["solid PtSb₂ from the Materials Project", "solid PtGa₂ from the Materials Project"]}}, "bader_charges": {"method": "Bader's partition of r²SCAN+rVV10's density in our DFT code, on VASP's structures and spins, in units of e. They are usually much smaller than formal charges.", "by_the_cell's_charge": {"0": {"guest": -0.79, "nearest_neighbours": [{"element": "Ga", "count": 3, "mean_charge": 0.43, "in_the_perfect_crystal": 0.37}, {"element": "Sb", "count": 3, "mean_charge": -0.26, "in_the_perfect_crystal": -0.37}]}}}, "second_code": {"method": "Our DFT code repeated the stable states in r²SCAN+rVV10 as single points on VASP's structures and spins, with its own PAW files and its own energies of the elements. It then searched each for a lower electronic state, with the spin free and the atoms held. The structures, the band edges, any change in a larger supercell and any hydrogen-like estimate are taken from the first calculation, so those aren't checked.", "formation_energy_from_the_elements_in_mid_gap": {"VASP_eV": 1.09, "dft_eV": 1.11, "difference_as_percent": 2.0}, "search_by_charge": {"0": "It found no state more than 0.05 eV lower."}}}, "HSE06": {"method": {"name": "HSE06 supercell at one k-point, with the atoms relaxed from where r²SCAN+rVV10 left them after a search in PBEsol, and corrected for its size, with r²SCAN+rVV10's changes of energy in a larger supercell of 128 atoms at four k-points", "program": "Our DFT code, after the semilocal runs in VASP 6.6.1, with our own scripts for the search, the relaxations and the size correction", "known_error": "As it's run here, against 9 measured levels of interstitials (all in Si or Ge), this method was 0.13 eV off on average, or 12% of the gap (28% at worst), where guessing mid-gap is 26% off. Any that it didn't find in the gap (2) count as at its edge. That missed our pass mark, since it lacked over a fifth of the levels. It gave no value for 1 more. As it's run here, against 33 measured levels of 4d and 5d metals on a site (21 in Si or Ge), this method was 0.12 eV off on average, or 10% of the gap (32% at worst), and mostly too high, where guessing mid-gap is 26% off. Any that it didn't find in the gap (6) count as at its edge. That passed our mark. The tests of the method as it's run here weren't blind: the calculation, and our rules for which values count, were refined after results on those cases had been seen, though nothing was fitted to them."}, "values": {"host_band_gap_eV": 0.88, "stable_charges": [0], "further_charges_may_be_stable": true, "transition_levels": []}}, "DD-RSH-CAM": {"method": {"name": "DD-RSH-CAM supercell at one k-point, with the atoms relaxed from where r²SCAN+rVV10 left them after a search in PBEsol, and corrected for its size, with r²SCAN+rVV10's changes of energy in a larger supercell of 128 atoms at four k-points", "program": "Our DFT code, after the semilocal runs in VASP 6.6.1, with our own scripts for the search, the relaxations and the size correction", "known_error": "As it's run here, against 9 measured levels of interstitials (all in Si or Ge), this method was 0.23 eV off on average, or 20% of the gap (54% at worst), and mostly too high, where guessing mid-gap is 26% off. Any that it didn't find in the gap (2) count as at its edge. That missed our pass mark, since it lacked over a fifth of the levels. It gave no value for 1 more. As it's run here, against 31 measured levels of 4d and 5d metals on a site (21 in Si or Ge), this method was 0.17 eV off on average, or 13% of the gap (32% at worst), and mostly too high, where guessing mid-gap is 25% off. Any that it didn't find in the gap (6) count as at its edge. That passed our mark. It gave no value for 2 more. The tests of the method as it's run here weren't blind: the calculation, and our rules for which values count, were refined after results on those cases had been seen, though nothing was fitted to them."}, "values": {"host_band_gap_eV": 1.01, "stable_charges": [0], "further_charges_may_be_stable": true, "transition_levels": []}}}, "agreement": "The functionals r²SCAN+rVV10, HSE06 and DD-RSH-CAM agree that this defect stays neutral, with no donor or acceptor level. Further charges may be stable in each. These results aren't independent: the hybrids start from r²SCAN+rVV10's structures and spins, or from each other's, and try no other charge, and r²SCAN+rVV10 takes HSE06's band edges.", "formation_energy_from_the_elements_in_mid_gap": {"about": "The guest comes from its element at 0 K, and any atom that it replaces returns to its own, so no compound limits their chemical potentials. The Fermi level is in the middle of HSE06's gap, and each method has its own lowest charge there. The elements have r²SCAN's structures and magnetic orders in each method, but for weak moments and moves worth under 0.05 eV, and any change that r²SCAN found in a larger supercell is added in each. Unless it's noted otherwise, the r²SCAN and rev-vdW-DF2 values are VASP's, shifted by our DFT code's difference from it on single points in r²SCAN. The HSE06 value comes from the same code and supercells as its levels, with no dispersion forces. The rev-vdW-DF2 value comes from single points in VASP on r²SCAN's structures and spins, at each charge within 0.5 eV of the lowest in r²SCAN. HSE06's and rev-vdW-DF2's formation energies haven't been checked against measurements. HSE06's value rests on elemental Pt, and a hybrid is poorly suited to a metal with partly filled d bands.", "r²SCAN+rVV10": {"program": "VASP, shifted towards our DFT code", "charge": 0, "energy_eV": 1.11}, "HSE06": {"program": "our DFT code", "charge": 0, "energy_eV": 0.85, "by_charge_with_fermi_level_at_valence_band_top_eV": {"0": 0.85}}, "rev-vdW-DF2": {"program": "VASP, shifted towards our DFT code", "charge": 0, "energy_eV": 1.21}, "agreement": {"on_the_sign": "they agree", "spread_eV": 0.36, "spread_as_percent_of_the_mean_size": 34}}, "explaining_quantities": {"about": "These are for the first supercell, and the charges that came out stable, except those whose energy is only an estimate. Each functional relaxes from the last one's structure, and stops once it's predicted to gain under 8 meV more (16 in r²SCAN, after its first step), so distances may be a few hundredths of an Å off its own minimum, or still the last one's. One k-point can split bonds that should be equal, by as much as 6% for a soft centre in a narrow gap, and so a splitting of that size doesn't show a real distortion. A guest's move off its site may be false too. Orbitals are Kohn–Sham ones at the supercell's one k-point, which misses the band edges, and count from that functional's own valence-band top with no correction for the cell's charge, so they aren't transition levels. The nearest atoms needn't all be bonded.", "host_band_edges_on_r²SCAN+rVV10's_structure_with_the_mean_potentials_aligned": {"r²SCAN+rVV10": {"valence_band_top_eV": 0.0, "conduction_band_bottom_eV": 0.5}, "HSE06": {"valence_band_top_eV": -0.2, "conduction_band_bottom_eV": 0.67}}, "host_static_permittivity_in_r²SCAN_principal_values": [16.3, 16.3, 16.3], "r²SCAN+rVV10": {"moments_and_shares": "within VASP's atomic spheres", "by_charge": {"0": {"no_atom_moved_in_this_functional": true, "nearest_atoms_Å": {"Ga": [2.52, 2.56, 2.57], "Sb": [2.69, 2.7, 2.7]}, "largest_move_of_a_host_atom_Å": 0.18, "the_cell's_moment_μB": 0, "highest_filled_orbital": {"eV": -0.05, "percent_on_the_guest": 8}, "lowest_empty_orbital": {"eV": 1.21, "percent_on_the_guest": 5}}}}, "HSE06": {"moments_and_shares": "Hirshfeld's and Voronoi's, in our DFT code", "by_charge": {"0": {"nearest_atoms_Å": {"Ga": [2.53, 2.56, 2.57], "Sb": [2.69, 2.7, 2.7]}, "largest_move_of_a_host_atom_Å": 0.17, "the_cell's_moment_μB": 0, "highest_filled_orbital": {"eV": -0.11, "percent_on_the_guest": 5}, "lowest_empty_orbital": {"eV": 1.63, "percent_on_the_guest": 3}}}}, "DD-RSH-CAM": {"moments_and_shares": "Hirshfeld's and Voronoi's, in our DFT code", "by_charge": {"+1": {"is_settled": false, "nearest_atoms_Å": {"Ga": [2.54, 2.57, 2.58], "Sb": [2.68, 2.68, 2.7]}, "largest_move_of_a_host_atom_Å": 0.16, "the_cell's_moment_μB": 1, "moment_on_the_guest_μB": 0.06, "highest_filled_orbital": {"eV": -0.1, "percent_on_the_guest": 3}, "lowest_empty_orbital": {"eV": 0.21, "percent_on_the_guest": 5}}, "0": {"nearest_atoms_Å": {"Ga": [2.53, 2.57, 2.57], "Sb": [2.69, 2.7, 2.7]}, "largest_move_of_a_host_atom_Å": 0.17, "the_cell's_moment_μB": 0, "highest_filled_orbital": {"eV": -0.09, "percent_on_the_guest": 4}, "lowest_empty_orbital": {"eV": 1.61, "percent_on_the_guest": 5}}}}}, "structure": {"host": {"relaxed_in": "r²SCAN+rVV10", "relaxed_by": "our DFT code", "cell": {"a": 6.105}, "sites": [["Ga", "4a", 0, 0, 0], ["Sb", "4c", 0.25, 0.25, 0.25]], "starting_structure": "a calculated one from the Materials Project"}, "defect_in_r²SCAN+rVV10": {"supercell_vectors_Å": [[9.157, 0.0, -9.157], [0.0, 9.157, -9.157], [9.157, 9.157, 0.0]], "the_16_nearest_atoms_from_the_guest_by_charge_Å": {"0": [["Ga", -0.8, -2.25, 0.81], ["Ga", 2.28, 0.82, 0.8], ["Ga", -0.82, 0.81, -2.29], ["Sb", 0.77, 2.46, -0.79], ["Sb", 0.8, -0.73, 2.47], ["Sb", -2.47, -0.74, -0.79], ["Ga", 2.23, -2.21, -2.24], ["Sb", -2.24, 2.26, 2.24], ["Sb", 0.72, -3.76, -0.72], ["Sb", 3.79, -0.71, -0.72], ["Sb", 0.71, -0.71, -3.8], ["Ga", -0.78, 3.89, 0.77], ["Ga", -0.78, 0.8, 3.89], ["Ga", -3.89, 0.81, 0.78], ["Sb", -2.33, -3.74, 2.33], ["Sb", 3.78, 2.35, 2.32]]}}}, "notes": {"on all the methods": ["Charges from +4 to 0 were calculated, in a supercell of 54 atoms whose images lie 12.9 Å apart. There, at one mean-value k-point, away from Γ, VASP relaxed 107 defect structures with PBEsol, and then, with r²SCAN+rVV10, the best at each charge that the defect held. A relaxation stops, often at its first step in the second functional, once it is predicted to gain under 4 meV more in the first or 8 meV in the second (16 after its first step), and that gain is counted. One that runs out of steps may have up to 50 meV left. The size correction (after Kumagai and Oba) uses a static permittivity of 16.3. Across a direct gap of only 0.53 eV that permittivity may be too large, and so the correction too small. Of the structures in PBEsol, 84 began from random places, at charges of +3, +2, +1 and 0, and seven of these came to no usable end. An earlier best structure at each such charge was also relaxed further in PBEsol, towards a tolerance of 0.2 meV. Where PBEsol left other forms near the best there, the lowest few were relaxed in r²SCAN+rVV10 too. That stage found no clearly lower state that is counted.", "Only its likeliest places and some random ones were calculated, so a lower one may have been missed.", "A guest that takes a host atom's site, and leaves that atom between the others, can count as this defect too, but the search often misses such forms. The values aren't compared with those of the two as separate defects, which may cost less.", "Only the nearest neighbours are listed, so longer bonds may be left out.", "Every value leaves out spin–orbit coupling, which in r²SCAN+rVV10 narrows the host's gap by 0.22 eV (42%). It is strong in the 5d shell of Pt, so any level or spin that involves that shell is less sure.", "The host was relaxed with its symmetry kept. On a coarser k-mesh that both codes took, VASP's gap with the supercell's PAW files differs from our DFT code's in HSE06 by +0.007 eV (+0.8%), and in DD-RSH-CAM by +0.060 eV (+5.9%). The conduction-band bottom is set by our DFT code's gap, so depths below it from VASP's cells would change by as much against VASP's own.", "DD-RSH-CAM's share of exact exchange comes from the electronic permittivity in r²SCAN, and wasn't made self-consistent. Fitted to the screening in the random-phase approximation on r²SCAN's bands, its inverse range is 1.16 Å⁻¹.", "The search can still miss a lower structure. In 91 settled defects of a random sample, twelve further random starting structures at each charge that they held lowered the least energy at some Fermi level by over 0.1 eV in 11, in r²SCAN's first supercell. The median of those falls was 0.4 eV (17% of the gap), and the largest 1.9 eV. Counting unstable charges too, 27 of 424 states fell by over 0.1 eV. This record's search had one more round than was tested there, and how often that still misses a structure wasn't measured.", "To scale any error here, 0.1 eV is 11% of this crystal's gap in HSE06. The tests and other runs of ours that the methods' notes cite mostly used earlier builds of the programs."], "on r²SCAN+rVV10": ["Aligned by the mean electrostatic potential, HSE06's valence-band top lies 0.20 eV below r²SCAN+rVV10's, and its conduction-band bottom 0.18 eV above r²SCAN+rVV10's, whose gap is 0.50 eV with the supercell's settings. Unless it is said below, a deep level stays put while those edges move, so its depth changes by that edge's shift.", "With r²SCAN+rVV10, VASP also relaxed the states that are stable or nearly so in a larger supercell, of 128 atoms whose images lie 17.3 Å apart, and corrected them likewise. That changed their energies by +0.13 eV at +2, +0.13 eV at +1 and +0.14 eV at 0. In that cell they and the perfect crystal were last relaxed with four k-points in place of one, which by itself changed their energies by up to 0.08 eV, except that a state with a trapped or a widely spread carrier kept one, and takes that change from a state without it. The results include those changes, while the structures are the first cell's. Any other charge takes the change of the nearest one that was repeated. Counting from the valence-band top, the first cell alone gave no level in the gap. A still larger cell might move the formation energy by up to as much again, either way.", "The defect is neutral at every Fermi level, with no level in the gap. No positive state was found to be stable in the gap (though the crossing (+1/0) lies only 0.07 eV inside the valence band).", "At a charge of 0, it has 3 Ga at 2.52 to 2.57 Å and 3 Sb at 2.70 Å.", "From its element at 0 K, whatever else that would form, it costs 1.32 eV less.", "Where Pt has a partly filled d or f shell, its levels are less sure, since r²SCAN misplaces such a shell. No run was made at a negative charge, since the search stops where PBEsol shows no level of the defect's own for more electrons, so such a state isn't ruled out. At a charge of +1 the defect misses being stable only because an empty level with a wide orbital is taken to move with the valence-band top. If that level is really the defect's own, the defect may turn positive in the gap after all.", "With the Fermi level at the valence-band top, the formation energy is 4.42 eV at a charge of +4 and 3.46 eV at +3. By these runs those charges are never stable, and in a larger cell the defect may not keep them.", "At a charge of +2 and +1, where it isn't stable, the last carriers may be the band's own, which only so small a cell holds near the defect.", "The chemical potentials rest on energies at 0 K in r²SCAN+rVV10, by our DFT code, of the elements, the host and any competing phases, each relaxed within its symmetry and searched for lower magnetic states in small cells. Those phases were picked from lists of known and predicted crystals by earlier calculations and learned potentials' estimates, so one may have been missed. Unmeasured cells that seem to be only the host with a little of the guest weren't counted."], "on HSE06": ["Our DFT code then relaxed the perfect cell and six of the defect's structures in HSE06, on the same lattice but without dispersion forces. The perfect cell's atoms hardly moved. The valence-band top is the perfect cell's highest level, moved by HSE06's step from its k-point to the true top, and the gap of 0.9 eV is HSE06's by our DFT code.", "At each structure's end our DFT code searched for a lower electronic state, with the net spin free. The atoms were held in that search, so it can miss a state that is lower only once they have moved. For the states that count it found none more than 0.03 eV lower.", "With r²SCAN+rVV10, VASP also relaxed the states that are stable or nearly so in a larger supercell, of 128 atoms whose images lie 17.3 Å apart, and corrected them likewise. That changed their energies by +0.13 eV at +2, +0.13 eV at +1 and +0.14 eV at 0. In that cell they and the perfect crystal were last relaxed with four k-points in place of one, which by itself changed their energies by up to 0.08 eV, except that a state with a trapped or a widely spread carrier kept one, and takes that change from a state without it. HSE06 wasn't run in that cell, and its energies at those charges are given the same changes. Any other charge takes the change of the nearest one that was repeated.", "The defect is neutral at every Fermi level, with no level found in the gap. No positive state was found to be stable in the gap (though the crossing (+1/0) lies only 0.03 eV inside the valence band). No negative state was found to be stable in the gap.", "Counting from the valence-band top, the study from r²SCAN+rVV10's energies, in the same gap, has no level in the gap.", "At a charge of 0, it has 3 Ga at 2.53 to 2.57 Å and 3 Sb at 2.70 Å.", "The defect's own relaxation in HSE06 gained 0.02 eV at +4, 0.02 eV at +3, 0.02 eV at +2, 0.02 eV at +1 and 0.00 eV at 0.", "Where Pt has a partly filled d or f shell, its levels are less sure, since its starting structures and spins come from semilocal functionals, and a hybrid too can misplace such a shell. No run was made at a negative charge, since the search stops where PBEsol shows no level of the defect's own for more electrons, so such a state isn't ruled out."], "on DD-RSH-CAM": ["Our DFT code then relaxed the perfect cell and six of the defect's structures in DD-RSH-CAM, on the same lattice but without dispersion forces. The perfect cell's atoms hardly moved. The valence-band top is the perfect cell's highest level, moved by DD-RSH-CAM's step from its k-point to the true top, and the gap of 1.0 eV is DD-RSH-CAM's by our DFT code. DD-RSH-CAM's share of exact exchange falls from 100% at short range to 7% at long range, which is the inverse of the crystal's electronic permittivity, and is half way between at 0.4 Å.", "A carrier is widely spread in the hybrid. In so small a cell such a hole's exchange with itself and the size correction tend to make its level too deep, and it may really be shallow. The levels beside a charge of +1 aren't settled.", "A charge of +1 isn't counted, since its last carriers are probably the band's own, which only so small a cell holds near the defect.", "At each structure's end our DFT code searched for a lower electronic state, with the net spin free. The atoms were held in that search, so it can miss a state that is lower only once they have moved. For the states that count it found none more than 0.03 eV lower.", "With r²SCAN+rVV10, VASP also relaxed the states that are stable or nearly so in a larger supercell, of 128 atoms whose images lie 17.3 Å apart, and corrected them likewise. That changed their energies by +0.13 eV at +2, +0.13 eV at +1 and +0.14 eV at 0. In that cell they and the perfect crystal were last relaxed with four k-points in place of one, which by itself changed their energies by up to 0.08 eV, except that a state with a trapped or a widely spread carrier kept one, and takes that change from a state without it. DD-RSH-CAM wasn't run in that cell, and its energies at those charges are given the same changes. Any other charge takes the change of the nearest one that was repeated.", "As the Fermi level rises through the gap, the defect's charge seems to go from +1 to 0. (+1/0) isn't settled, and came out 0.00 eV above the valence-band top and 1.01 eV below the conduction-band bottom. No negative state was found to be stable in the gap.", "Counting from the valence-band top, the study from r²SCAN+rVV10's energies, in HSE06's gap of 0.9 eV, has no level in the gap.", "At a charge of +1, with one unpaired electron, it has 3 Ga at 2.54 to 2.58 Å and 3 Sb at 2.69 Å. At a charge of 0, it has 3 Ga at 2.53 to 2.57 Å and 3 Sb at 2.69 Å.", "The defect's own relaxation in DD-RSH-CAM gained 0.01 eV at +4, 0.01 eV at +3, 0.01 eV at +2, 0.01 eV at +1 and 0.00 eV at 0. At a charge of +1 a carrier has a wide orbital, which in so small a cell gains up to 0.11 eV too much by exchange with itself, so it may be bound that much less.", "Where Pt has a partly filled d or f shell, its levels are less sure, since its starting structures and spins come from semilocal functionals, and a hybrid too can misplace such a shell. No run was made at a negative charge, since the search stops where PBEsol shows no level of the defect's own for more electrons, so such a state isn't ruled out."]}, "run_times": ["HSE06 single point, with a search for lower states, in our DFT code (54 atoms): 240 s on 8 vCPUs (AMD EPYC).", "HSE06 relaxation, with a search for lower states, in our DFT code, 7 runs (54 to 55 atoms): 293 to 1,648 s each on 8 vCPUs (AMD EPYC, Intel Xeon).", "HSE06 band edges of the host in our DFT code (2 atoms): 5 s on 16 vCPUs (Intel Xeon).", "DD-RSH-CAM single point, with a search for lower states, in our DFT code (54 atoms): 286 s on 8 vCPUs (AMD EPYC).", "DD-RSH-CAM relaxation, with a search for lower states, in our DFT code, 7 runs (54 to 55 atoms): 161 to 1,569 s each on 8 vCPUs (Intel Xeon).", "DD-RSH-CAM band edges of the host in our DFT code (2 atoms): 6 s on 16 vCPUs (Intel Xeon).", "HSE06 single point of a reference in our DFT code (1 atoms): 9 s on 8 vCPUs (AMD EPYC).", "r²SCAN+rVV10 single point, with a search for lower states, in our DFT code, 2 runs (54 to 55 atoms): 60 to 163 s each on 8 vCPUs (AMD EPYC, Intel Xeon).", "r²SCAN+rVV10 single point of a reference in our DFT code (1 atoms): 4 s on 8 vCPUs (AMD EPYC)."]}